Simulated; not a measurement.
{"material": "perovskite CaTiO₃ with 1 Sc for Ti and 1 Ta for Ti in 8 formula units, in the lowest arrangement found, stress-free", "wanted": "its permittivity, soft modes and gap, as a capacitor's dielectric", "series": ["perovskite ATiO₃ with 1 Sc for Ti and 1 Ta for Ti in 8 formula units, in the lowest arrangement found, stress-free: A changes", "perovskite CaTiO₃ with 1 M for Ti and 1 Ta for Ti in 8 formula units, in the lowest arrangement found, stress-free: M changes", "perovskite CaTiO₃ with 1 Sc for Ti and 1 M for Ti in 8 formula units, in the lowest arrangement found, stress-free: M changes", "perovskite CaTiO₃ with 1 Sc for Ti in 8 formula units, made neutral, in the lowest arrangement found, stress-free: what makes it neutral changes"], "method": "Plane-wave PAW DFT in VASP 6.6.1 (a patched build, r10), at 0 K and without spin, in a neutral periodic cell, Ca₈Ti₆ScTaO₂₄. It has a cutoff of 600 eV, mostly the GW potentials, a correction for Pulay stress, and 8 k-points, moved a quarter of a step off Γ. The learned potential PET-MAD relaxed all 3 distinct arrangements of the added and missing atoms. It then searched for distortions from 40 shaken starts, and PBEsol relaxed its lowest 3 minima and went on from the lowest. As the cell repeats, its added Ta and Sc atoms form endless rows of sites under 4 Å apart. Each functional relaxed the atoms and the lattice itself, and went on downhill wherever a vibration at Γ was unstable, alone or with a strain, whose stiffness was taken from the learned potential. So only distortions with this cell's period were tried. PBEsol then relaxed the cell again from forms in which some or all of its oppositely polarised chains of octahedra were made parallel, and from the forms into which a field of 1 MV/cm, in any functional, had switched it while storing under a quarter of its work. The other functionals relaxed PBEsol's lowest too, and each kept its own lowest. Force constants are by central differences: along all 117 directions in PBEsol, and along the soft and polar ones (17 in r²SCAN+rVV10 and 26 in the LDA) in the others, with PBEsol's between the rest. Optical permittivities and Born charges are by perturbation theory, which VASP doesn't have for meta-GGAs. So each permittivity that is labelled r²SCAN+rVV10 has that functional's structure and forces, but PBEsol's optical part and Born charges on that structure. For fields of 1 MV/cm, the atoms are relaxed at fixed strain under the field's forces on their zero-field Born charges, with the symmetry that the field leaves. Gaps are on a finer mesh through Γ. A hybrid's is for the r²SCAN+rVV10 structure, as PBEsol's gap there plus the hybrid's change from it on a coarse mesh. The dielectric-dependent hybrid is PBE0 with its share of exact exchange set to 1 over PBEsol's mean optical permittivity there.", "definitions": "Permittivities are relative and at fixed strain, for one domain with classical ions at 0 K, and have no part from moving walls, hopping defects or carriers. a, b and c are the conventional axes of the ideal perovskite structure, as this cell deforms them. Where it shears them, values along a, b and c are along the three perpendicular directions that lie nearest to them. A mean is a third of the trace. A numerical range is for every force constant being 0.1 eV/Å² stiffer or softer, and a permittivity is given as over a value where a direction that carries a dipole is too flat to resolve. The permittivity between two fields is the change in electric displacement over the change in field, each applied to the relaxed cell. An axis's soft mode is the lowest transverse vibration that gives at least a tenth of the ions' permittivity along it, or else the one that gives most. Where several give about a tenth, a slight change in the forces can change which that is. A negative frequency is an imaginary one. A polar distortion is one that allows a polarisation which the ions on their ideal sites wouldn't, and may be only a dopant's off-centring. Shifts are from the nearest ideal sites, less the anions' mean shift. Their polarisation has no part from the electrons, and includes that of the atoms that move around a dopant or vacancy, which isn't ferroelectricity. Space groups hold within 0.012 Å, and coordinations are Hoppe's effective ones. A cell's framework is the bonds of the cations on Ti's sites, up to 1.3 times each one's mean length. The cell counts as its phase while it keeps most of the ideal framework's bonds, gains few others, and keeps roughly its shape, so it may be tilted, distorted, or rebuilt around a dopant.", "known_errors": ["Against measurements, where the first method is judged by marks that were set beforehand. In these checks alone, a cell with any polar distortion counts as having a 1/ε of 0, since none of the measured crystals is ferroelectric.", "1/ε of titanates and KTaO₃ at room temperature, in r²SCAN+rVV10, PBEsol and the LDA: 5 values are off by a mean 46%, 61% and 32%, or with signs −43%, −61% and −12% (mark 20%). That misses. Scored again afterwards, with each polar cell's own permittivity: 5 values are off by a mean 36%, 42% and 32%, or with signs −33%, −41% and −12%.", "1/ε of rutile, titanates and BaZrO₃ under 50 K, in r²SCAN+rVV10, PBEsol and the LDA: 6 values are off by a mean 32%, 49% and 31%, or with signs −27%, −49% and −2.7% (mark 20%). That misses.", "1/ε between undoped oxides or their axes, in r²SCAN+rVV10, PBEsol and the LDA: 20 changes are off by 23%, 24% and 26% of their mean size (mark 50%); the sign is right in 20, 20 and 20 of 20 (mark 80%). That passes. Scored again afterwards, with each polar cell's own permittivity: 20 changes are off by 24%, 26% and 26% of their mean size; the sign is right in 20, 19 and 20 of 20.", "1/ε with doping or alloying, in rutile, perovskites and MgO, where Al in rutile has only a sign, in r²SCAN+rVV10, PBEsol and the LDA: 7 changes are off by 132%, 122% and 136% of their mean size (mark 50%); the sign is right in 8, 5 and 7 of 10 (mark 80%). That misses. Scored again afterwards, with each polar cell's own permittivity: 7 changes are off by 62%, 72% and 63% of their mean size; the sign is right in 8, 6 and 7 of 10.", "Whether a crystal, alloy or strained film is ferroelectric when cold, in r²SCAN+rVV10, PBEsol and the LDA: it's right in 17, 15 and 17 of 19 (mark 80%). That passes.", "SrTiO₃'s permittivity between ±1 MV/cm at room temperature, from a fit that is probably extrapolated, and which of two directions in rutile a field lowers more, in r²SCAN+rVV10, PBEsol and the LDA: 1 value is off by 39%, 54% and 17%, or with signs 39%, 54% and 17% (mark 30%); the sign is right in 1, 1 and 1 of 1 (mark 100%). That misses.", "Undoped oxides' soft modes at room temperature, in r²SCAN+rVV10, PBEsol and the LDA: 11 values are off by a mean 17%, 27% and 15%, or with signs −14%, −27% and −9% (mark 15%). That misses.", "Undoped oxides' lattice constants at room temperature, in r²SCAN+rVV10, PBEsol and the LDA: 12 values are off by a mean 0.2%, 0.3% and 1.2%, or with signs −0.2%, −0.3% and −1.2% (mark 0.5%). That passes.", "Undoped oxides' optical permittivity, which for the first method is PBEsol's on its structure, in r²SCAN+rVV10, PBEsol and the LDA: 7 values are off by a mean 15%, 16% and 15%, or with signs 15%, 16% and 15% (mark 10%). That misses.", "Undoped oxides' gaps, mostly optical ones, in HSE06, the dielectric-dependent hybrid, r²SCAN+rVV10, PBEsol and the LDA: 18 values are off by a mean 8%, 6%, 29%, 42% and 40%, or with signs −2.6%, 3.0%, −29%, −42% and −40% (mark 10%); 11 changes are off by 38%, 20%, 38%, 48% and 43% of their mean size (mark 50%); the sign is right in 10, 11, 10, 9 and 10 of 11 (mark 80%). That passes.", "Undoped CaTiO₃'s permittivity in r²SCAN+rVV10 is about 290 to 590 along its axes, against a measured 170 at room temperature (quoted by Železný and others).", "A ferroelectric cell's permittivity is that of one frozen domain. So a dopant or strain that makes it more polar can lower it here, and yet raise it at room temperature, by bringing the Curie point nearer. No such permittivity has a check against measurements.", "A finer k-mesh moved a soft mode's force constant by up to 0.1 eV/Å² in rutile, anatase and SrTiO₃, which is about 3% of a permittivity of 100, and 30% of one of 1,000. Equivalent axes can differ by as much. Four cases were repeated whole on finer meshes, which moved their gaps by under 1%.", "In the first 63 repeats in Quantum ESPRESSO, with other potentials, PBEsol's 1/ε differed by a median 3%. Soft crystals differed more: KTaO₃'s permittivity was about 330 here and 2,500 there, and BaO's 109 and 75.", "A doped cell is one arrangement, and not an average over them. So the arrangement, and the cell's shape, can decide the sign of a change, and of a trend with the share.", "The learned potential slightly favours polar forms. Of the first 135 cells that were searched again from another seed, two ended lower, by 1 and 4 meV per formula unit. "], "doubts": ["Some of these results are doubtful; see the notes after them."], "static_permittivity_along_a_b_c": {"r²SCAN+rVV10": [137, 110, 138], "PBEsol": [109, 109, 136], "LDA": [183, 150, 140]}, "mean_static_permittivity": {"r²SCAN+rVV10": 128, "PBEsol": 118, "LDA": 157}, "principal_static_permittivities": {"r²SCAN+rVV10": [94.8, 132, 158], "PBEsol": [91.5, 109, 154], "LDA": [124, 154, 194]}, "optical_permittivity_along_a_b_c": {"PBEsol on the r²SCAN+rVV10 structure": [5.75, 5.71, 5.75], "PBEsol": [5.71, 5.67, 5.72], "LDA": [5.85, 5.85, 5.82]}, "along c (the most polarisable axis in PBEsol)": {"static_permittivity's_numerical_range": {"r²SCAN+rVV10": [128, 151], "PBEsol": [126, 148], "LDA": [129, 152]}, "permittivity_between_fields_of_±1_MV_per_cm": {"r²SCAN+rVV10": 130, "PBEsol": 137, "LDA": 112}, "polarisation_gained_in_each_field_uC_per_cm2": {"r²SCAN+rVV10": [8.33, 14.51], "PBEsol": [8.26, 15.74], "LDA": [8.48, 11.14]}, "energy_stored_in_each_field_J_per_cm3": {"r²SCAN+rVV10": [3.76, 5.44], "PBEsol": [3.71, 6.2], "LDA": [3.84, 4.39]}}, "soft_mode_along_a_b_c_per_cm": {"r²SCAN+rVV10": [78, 85, 85], "PBEsol": [82, 81, 81], "LDA": [65, 73, 73]}, "its_share_of_the_ions'_permittivity": {"r²SCAN+rVV10": [0.31, 0.27, 0.31], "PBEsol": [0.11, 0.26, 0.21], "LDA": [0.28, 0.13, 0.15]}, "the_cell's_lowest_and_highest_optical_vibration_per_cm": {"PBEsol": [81, 832]}, "gap_eV": {"r²SCAN+rVV10": 2.82, "PBEsol": 2.45, "LDA": 2.32, "HSE06": 3.97, "dielectric-dependent hybrid": 4.01}, "dielectric-dependent_hybrid's_share_of_exact_exchange": 0.174, "space_group": {"r²SCAN+rVV10": "P1, with a polar distortion", "PBEsol": "P1, with a polar distortion", "LDA": "P1, with a polar distortion"}, "a_b_c_A": {"r²SCAN+rVV10": [3.844, 3.851, 3.831], "PBEsol": [3.841, 3.849, 3.824], "LDA": [3.803, 3.805, 3.786]}, "angles_deg": {"r²SCAN+rVV10": [89.9, 90.1, 91.2], "PBEsol": [89.9, 90.2, 91.3], "LDA": [89.9, 90.1, 91.5]}, "volume_per_formula_unit_A3": {"r²SCAN+rVV10": 56.69, "PBEsol": 56.51, "LDA": 54.78}, "mean_polar_shift_of_Ti_along_a_b_c_A": {"r²SCAN+rVV10": [-0.028, -0.056, 0.019], "PBEsol": [-0.038, -0.063, 0.024], "LDA": [-0.014, -0.034, 0.009]}, "polarisation_of_the_ions'_shifts_by_formal_charges_uC_per_cm2": {"r²SCAN+rVV10": 7.3, "PBEsol": 8.6, "LDA": 4.2}, "mean_angle_at_the_anions_that_join_octahedra_deg": {"r²SCAN+rVV10": 152.5, "PBEsol": 152.0, "LDA": 151.4}, "what_explains_them_in_r²SCAN+rVV10": {"by_element": {"Ca": {"mean_bond_A": 2.456, "shortest_bond_A": 2.26, "coordination": 7.4, "largest_shift_A": 0.33, "mean_PBEsol_born_charge_along_a_b_c_e": [2.44, 2.48, 2.41]}, "Ti": {"mean_bond_A": 1.955, "shortest_bond_A": 1.875, "coordination": 5.8, "largest_shift_A": 0.09, "mean_PBEsol_born_charge_along_a_b_c_e": [6.5, 6.54, 6.58]}, "Ta": {"mean_bond_A": 1.974, "shortest_bond_A": 1.942, "coordination": 6.0, "largest_shift_A": 0.01, "mean_PBEsol_born_charge_along_a_b_c_e": [7.69, 6.73, 7.67]}, "Sc": {"mean_bond_A": 2.063, "shortest_bond_A": 2.056, "coordination": 6.0, "largest_shift_A": 0.01, "mean_PBEsol_born_charge_along_a_b_c_e": [5.04, 4.6, 4.99]}, "O": {"largest_shift_A": 0.57, "mean_PBEsol_born_charge_along_a_b_c_e": [-2.97, -2.93, -2.98]}}, "framework's_bonds": {"ideal": 48, "lost": 0, "new": 0}, "valence_edge": {"over_the_mean_potential_at_the_oxygen_cores_eV": 121.9, "elements'_shares": {"O": 0.95}}, "conduction_edge": {"over_the_mean_potential_at_the_oxygen_cores_eV": 124.73, "elements'_shares": {"Ti": 0.84, "Ta": 0.1}}}, "changes": {"from": "perovskite CaTiO₃, stress-free", "1000 over the mean static permittivity": {"r²SCAN+rVV10": 5.8, "PBEsol": 8.3, "LDA": 1.2, "methods_agree_on_the_sign": "yes", "note": "In PBEsol this change is only an estimate, since a direction in the cell that it's compared with is too flat to resolve. With a force constant of 0.02 eV/Å² there, 1000 over that cell's permittivity is 0.2, but it could be from 0 to 0.9."}, "the permittivity between fields of ±1 MV/cm along the most polarisable axis": {"r²SCAN+rVV10": -61.0, "PBEsol": -71.0, "LDA": -37.0, "methods_agree_on_the_sign": "yes"}, "the gap, in eV": {"r²SCAN+rVV10": -0.02, "PBEsol": 0.02, "LDA": -0.1, "HSE06": 0.0, "dielectric-dependent hybrid": 0.15, "methods_agree_on_the_sign": "no"}}, "r²SCAN+rVV10_structure": {"cell_A": [[7.687, -0.08, -0.009], [-0.08, 7.702, 0.004], [-0.009, 0.004, 7.661]], "fractional_positions": {"Ca": "0.0235 0.9747 0.0054; 0.9663 0.0118 0.4976; 0.0115 0.4769 0.0076; 0.9760 0.5286 0.4970; 0.5238 0.9667 0.0024; 0.4880 0.0192 0.4924; 0.5315 0.4876 0.0032; 0.4743 0.5244 0.4947", "Ti": "0.2459 0.2411 0.2469; 0.2451 0.7415 0.2515; 0.7444 0.2513 0.2557; 0.7471 0.2427 0.7535; 0.7478 0.7484 0.2510; 0.7526 0.7415 0.7532", "Ta": "0.2501 0.2507 0.7497", "Sc": "0.2498 0.7511 0.7492", "O": "0.2796 0.3128 0.0001; 0.0025 0.2129 0.2065; 0.2912 0.0072 0.2017; 0.2215 0.1900 0.4982; 0.9990 0.2036 0.7940; 0.3013 0.0105 0.8025; 0.1951 0.7179 0.0101; 0.9995 0.7906 0.2929; 0.2112 0.4997 0.2964; 0.3058 0.7851 0.4890; 0.9903 0.8012 0.7079; 0.2010 0.4920 0.6953; 0.7008 0.2257 0.9985; 0.5026 0.2906 0.2920; 0.7126 0.0018 0.2852; 0.8009 0.2761 0.4988; 0.5021 0.3000 0.7055; 0.7034 0.0058 0.7127; 0.7819 0.7938 0.0020; 0.5028 0.7114 0.2074; 0.7899 0.5008 0.2140; 0.7190 0.7077 0.4980; 0.5102 0.7042 0.7937; 0.7982 0.5002 0.7865"}}, "notes_on_the_results": {"doubts": ["The functionals differ more than twofold on the polarisation of its ions' shifts, so their static permittivities are for different states.", "In PBEsol a field of 1 MV/cm seems to switch the cell to another polarisation or form, which may even lie slightly lower, so the permittivity between the fields includes that jump, and may not be reversible.", "In r²SCAN+rVV10, PBEsol and the LDA the cell is polar, so its permittivity may be a frozen ferroelectric's, and far from that at room temperature."]}, "run_times": ["a search with the learned potential PET-MAD (40 atoms): 296 s on 16 vCPUs (AMD EPYC).", "PBEsol relaxation in VASP, 7 runs (40 atoms): 311 to 1,150 s each on 32 vCPUs (AMD EPYC, Intel Xeon).", "PBEsol forces on displaced atoms in VASP, 26 runs (40 atoms): 1,038 to 2,495 s each on 32 vCPUs (AMD EPYC, Intel Xeon).", "r²SCAN+rVV10 relaxation in VASP, 3 runs (40 atoms): 1,086 to 1,204 s each on 32 vCPUs (AMD EPYC, Intel Xeon).", "PBEsol permittivity and Born charges by perturbation theory in VASP, 4 runs (40 atoms): 1,270 to 1,935 s each on 32 vCPUs (AMD EPYC, Intel Xeon).", "r²SCAN+rVV10 forces on displaced atoms in VASP, 14 runs (40 atoms): 600 to 1,745 s each on 32 vCPUs (AMD EPYC, Intel Xeon).", "r²SCAN+rVV10 relaxation under constant forces in VASP, 12 runs (40 atoms): 863 to 1,857 s each on 32 vCPUs (AMD EPYC, Intel Xeon).", "PBEsol relaxation under constant forces in VASP, 4 runs (40 atoms): 424 to 935 s each on 32 vCPUs (AMD EPYC).", "LDA relaxation in VASP, 2 runs (40 atoms): 772 to 1,148 s each on 32 vCPUs (AMD EPYC).", "LDA forces on displaced atoms in VASP, 8 runs (40 atoms): 212 to 2,026 s each on 32 vCPUs (AMD EPYC, Intel Xeon).", "LDA permittivity and Born charges by perturbation theory in VASP, 2 runs (40 atoms): 1,304 to 1,315 s each on 32 vCPUs (Intel Xeon).", "LDA relaxation under constant forces in VASP, 4 runs (40 atoms): 540 to 1,001 s each on 32 vCPUs (AMD EPYC, Intel Xeon).", "r²SCAN+rVV10 levels on a fine mesh in VASP (40 atoms): 597 s on 32 vCPUs (Intel Xeon).", "PBEsol levels on a fine mesh in VASP, 2 runs (40 atoms): 378 to 535 s each on 32 vCPUs (AMD EPYC, Intel Xeon).", "LDA levels on a fine mesh in VASP (40 atoms): 633 s on 32 vCPUs (AMD EPYC).", "HSE06 single point in VASP (40 atoms): 2,480 s on 32 vCPUs (AMD EPYC).", "dielectric-dependent hybrid single point in VASP (40 atoms): 1,336 s on 32 vCPUs (Intel Xeon)."]}